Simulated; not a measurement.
{"formula": "Ca2Ni4GeSi", "space_group": "P-3m1", "property": "orbital make-up of the electronic states", "method": {"name": "r²SCAN, with Löwdin's projections of the states", "program": "our DFT code", "known_error": "In our tests on 61 crystals, our DFT code and VASP agreed within 0.05 eV on a centre and 1 point on a share nine times in ten, but another choice of orbitals often changes a share by 10 to 60% of itself, and typically moves a centre by 0.1 eV, or by 0.3 for an early metal's d and 0.7 for a metal's p."}, "notes": ["Our DFT code projects the states on free atoms' orbitals, made orthogonal by Löwdin's method, and our own script averages over energy, so counts and shares are approximate.", "A shell's centre is the mean energy of the middle 80% of its filled states, over all its element's atoms, and its marks are the means around their 10% and 90% points. Its count includes its share of the bonds, so a formally empty shell has one too.", "Energies are from the Fermi level, and states are counted down to −12 eV, or −17 for Ge 4s, Ge 4p and Si 3p. A shell may have gaps between its marks, so its centre is a mean and needn't be a level. Weight in a distant band can pull a mark far out, and the centre too.", "Densities of states are of both spins, and are converged to about 5%, except beside narrow peaks and in dips. Those at the Fermi level are averaged over about 0.1 eV, so beside a steep edge they take in its tail.", "The rest of the states lies in shells that aren't named, such as most elements' outer s, or in no orbital, as between the atoms. Most metals' empty p shells aren't projected on, so their neighbours' counts and shares take in part of that weight.", "The empty d shell of Ca is projected on for the shares, and not for the counts.", "The d shell of Ca is wide enough to take in part of the neighbours' states, so its weight at the Fermi level can be too high."], "structure": {"cell": {"a": 4.01, "c": 9.806}, "sites": [["Ca", "2d", "1/3", "2/3", 0.2516], ["Ni", "2d", "1/3", "2/3", 0.5371], ["Ni", "2d", "1/3", "2/3", 0.9614], ["Ge", "1a", 0, 0, 0], ["Si", "1b", 0, 0, 0.5]], "relaxed_in": "r²SCAN", "starting_structure": "a calculated one from the Open Quantum Materials Database"}, "values": {"filled_shells": {"Ni 3d": {"electrons_per_atom": 9.0, "centre_eV": -1.96, "lower_mark_eV": -3.6, "upper_mark_eV": -0.9}, "Ge 4s": {"electrons_per_atom": 1.5, "centre_eV": -9.57, "lower_mark_eV": -10.7, "upper_mark_eV": -5.3}, "Ge 4p": {"electrons_per_atom": 3.5, "centre_eV": -3.64, "lower_mark_eV": -5.7, "upper_mark_eV": -0.8}, "Si 3p": {"electrons_per_atom": 3.5, "centre_eV": -3.51, "lower_mark_eV": -5.5, "upper_mark_eV": -0.7}}, "states_at_the_fermi_level_per_eV_per_atom": 0.54, "mean_states_per_eV_per_atom_in_ranges_from_the_fermi_level": {"−1.5 to 0 eV": 1.33, "−0.3 to 0 eV": 0.59, "0 to 0.3 eV": 0.49, "0 to 1.5 eV": 0.49}, "shares_at_the_fermi_level_percent": {"Ni 3d": 50, "Ca 3d": 12, "Si 3p": 9, "Ge 4p": 9, "Ge 4s": 1, "the rest": 19}, "states_at_the_fermi_level_per_eV_per_atom_of_its_element": {"Ca 3d": 0.26, "Ni 3d": 0.54, "Ge 4s": 0.024, "Ge 4p": 0.4, "Si 3p": 0.4}}, "ground_state": {"method": "r²SCAN", "program": "our DFT code", "energy_above_hull_meV_per_atom": 14, "magnetic_order": "none"}, "notes_on_the_results": {"notes": ["Within 1.5 eV of the Fermi level the density of states, per eV and atom and averaged over about 0.1 eV, is highest (3.25) at −1.10 eV. It stays above half of that from −1.43 to −0.88 eV. Within 1.5 eV of the Fermi level it is lowest (0.42) at +0.55 eV."]}, "run_times": {"this_property": ["Our DFT code, r²SCAN single point with density of states, 2 runs (8 atoms, 400 k-points, 2,527-point k-mesh for the density of states): 15 to 20 s each on 16 vCPUs (AMD EPYC).", "Of these, the runs added for the analysis of the shells (methods run: r²SCAN) used 4.0 vCPU-minutes.", "Of these, the runs added for the analysis of the Fermi level (methods run: r²SCAN) used 5.3 vCPU-minutes.", "A calculation may also rest on runs that weren't added for it."]}}